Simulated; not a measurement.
{"formula": "RhAsP", "space_group": "P2_1/c", "property": "infrared spectrum", "method": {"name": "r²SCAN, from the harmonic vibrations at Γ and the Born charges", "program": "dft", "known_error": "In our tests of r²SCAN on 200 measured infrared and Raman lines of 41 crystals, half of the frequencies were within 1.6% and nine in ten within 7%, soft ones worst, but no intensity was compared with a measurement."}, "notes": ["By symmetry, the optical modes are 9Ag + 9Bg, seen in Raman spectra alone; and 8Au + 7Bu, seen in infrared spectra alone.", "Only a few kinds of bond are examined in naming a mode's motion, so it may also stretch others.", "The lines are at their harmonic, transverse frequencies. Stability away from Γ wasn't calculated. Intensities are areas, averaged over directions and for a mole of the formula as it's written. A relative one has the largest as 100, and is null where symmetry forbids the line. Brackets give the direction of the field that is absorbed. Only the main shares of the kinetic energy are given."], "values": {"infrared_active_lines": 15, "strongest_line_cm-1": 326, "its_intensity_km_per_mol": 409, "total_intensity_km_per_mol": 1520, "highest_polar_longitudinal_frequency_cm-1": 434, "lines": [{"frequency_cm-1": 125, "symmetry": "Bg", "relative_intensity": null, "raman_active": true, "kinetic_energy": "As 49%, Rh 36%"}, {"frequency_cm-1": 125, "symmetry": "Ag", "relative_intensity": null, "raman_active": true, "kinetic_energy": "As 54%, Rh 33%"}, {"frequency_cm-1": 152, "symmetry": "Au (∥ b)", "relative_intensity": 0, "raman_active": false, "kinetic_energy": "Rh 54%, As 39%"}, {"frequency_cm-1": 154, "symmetry": "Bg", "relative_intensity": null, "raman_active": true, "kinetic_energy": "Rh 50%, As 40%"}, {"frequency_cm-1": 155, "symmetry": "Ag", "relative_intensity": null, "raman_active": true, "kinetic_energy": "Rh 48%, As 44%"}, {"frequency_cm-1": 161, "symmetry": "Au (∥ b)", "relative_intensity": 9, "raman_active": false, "kinetic_energy": "As 56%, Rh 33%"}, {"frequency_cm-1": 200, "symmetry": "Ag", "relative_intensity": null, "raman_active": true, "kinetic_energy": "As 83%"}, {"frequency_cm-1": 201, "symmetry": "Bg", "relative_intensity": null, "raman_active": true, "kinetic_energy": "As 84%"}, {"frequency_cm-1": 205, "symmetry": "Bu (⊥ b)", "relative_intensity": 2, "raman_active": false, "kinetic_energy": "Rh 57%, As 39%"}, {"frequency_cm-1": 216, "symmetry": "Au (∥ b)", "relative_intensity": 1, "raman_active": false, "kinetic_energy": "Rh 59%, As 37%"}, {"frequency_cm-1": 219, "symmetry": "Ag", "relative_intensity": null, "raman_active": true, "kinetic_energy": "As 42%, Rh 42%, P 16%"}, {"frequency_cm-1": 220, "symmetry": "Bu (⊥ b)", "relative_intensity": 29, "raman_active": false, "kinetic_energy": "As 48%, Rh 47%"}, {"frequency_cm-1": 225, "symmetry": "Au (∥ b)", "relative_intensity": 1, "raman_active": false, "kinetic_energy": "As 52%, Rh 46%"}, {"frequency_cm-1": 228, "symmetry": "Bu (⊥ b)", "relative_intensity": 28, "raman_active": false, "kinetic_energy": "As 65%, Rh 33%"}, {"frequency_cm-1": 229, "symmetry": "Bg", "relative_intensity": null, "raman_active": true, "kinetic_energy": "Rh 55%, As 40%"}, {"frequency_cm-1": 235, "symmetry": "Ag", "relative_intensity": null, "raman_active": true, "kinetic_energy": "Rh 65%, As 33%"}, {"frequency_cm-1": 242, "symmetry": "Bg", "relative_intensity": null, "raman_active": true, "kinetic_energy": "Rh 61%, As 35%"}, {"frequency_cm-1": 244, "symmetry": "Bu (⊥ b)", "relative_intensity": 48, "raman_active": false, "kinetic_energy": "As 61%, Rh 38%"}, {"frequency_cm-1": 247, "symmetry": "Au (∥ b)", "relative_intensity": 36, "raman_active": false, "kinetic_energy": "As 59%, Rh 37%"}, {"frequency_cm-1": 258, "symmetry": "Ag", "relative_intensity": null, "raman_active": true, "kinetic_energy": "Rh 64%, As 26%"}, {"frequency_cm-1": 268, "symmetry": "Bg", "relative_intensity": null, "raman_active": true, "kinetic_energy": "Rh 66%, As 32%"}, {"frequency_cm-1": 301, "symmetry": "Bg", "relative_intensity": null, "raman_active": true, "kinetic_energy": "P 80%, Rh 18%", "motion": "stretches Rh–P"}, {"frequency_cm-1": 303, "symmetry": "Ag", "relative_intensity": null, "raman_active": true, "kinetic_energy": "P 69%, Rh 27%", "motion": "stretches Rh–P"}, {"frequency_cm-1": 315, "symmetry": "Au (∥ b)", "relative_intensity": 3, "raman_active": false, "kinetic_energy": "P 85%", "motion": "stretches Rh–P"}, {"frequency_cm-1": 326, "symmetry": "Bu (⊥ b)", "relative_intensity": 100, "raman_active": false, "kinetic_energy": "P 83%", "motion": "stretches Rh–P"}, {"frequency_cm-1": 365, "symmetry": "Ag", "relative_intensity": null, "raman_active": true, "kinetic_energy": "P 85%", "motion": "stretches As–P and Rh–P"}, {"frequency_cm-1": 375, "symmetry": "Bu (⊥ b)", "relative_intensity": 18, "raman_active": false, "kinetic_energy": "P 89%", "motion": "stretches As–P"}, {"frequency_cm-1": 377, "symmetry": "Au (∥ b)", "relative_intensity": 27, "raman_active": false, "kinetic_energy": "P 84%", "motion": "stretches As–P"}, {"frequency_cm-1": 396, "symmetry": "Bg", "relative_intensity": null, "raman_active": true, "kinetic_energy": "P 83%", "motion": "stretches As–P"}, {"frequency_cm-1": 409, "symmetry": "Ag", "relative_intensity": null, "raman_active": true, "kinetic_energy": "P 94%", "motion": "stretches Rh–P"}, {"frequency_cm-1": 418, "symmetry": "Au (∥ b)", "relative_intensity": 16, "raman_active": false, "kinetic_energy": "P 88%", "motion": "stretches Rh–P"}, {"frequency_cm-1": 418, "symmetry": "Bu (⊥ b)", "relative_intensity": 53, "raman_active": false, "kinetic_energy": "P 87%", "motion": "stretches Rh–P"}, {"frequency_cm-1": 458, "symmetry": "Bg", "relative_intensity": null, "raman_active": true, "kinetic_energy": "P 94%", "motion": "stretches Rh–P"}]}, "structure": {"cell": {"a": 5.943, "b": 5.95, "c": 5.999, "beta": 112.81}, "sites": [["Rh", "4e", 0.2179, 0.0088, 0.208], ["As", "4e", 0.3407, 0.6222, 0.1376], ["P", "4e", 0.1587, 0.1281, 0.8199]], "relaxed_in": "r²SCAN", "starting_structure": "a calculated one, made by putting other elements into a structure from the Materials Project or the Crystallography Open Database and relaxing it with the learned potential PET-OMat"}, "ground_state": {"method": "r²SCAN", "program": "dft", "energy_above_hull_meV_per_atom": 0, "magnetic_order": "none"}, "notes_on_the_results": {"notes": ["The Born charges, as means over directions and each element's atoms, are −4.76 for Rh, 2.14 for As and 2.62 for P. A line's dipole needn't follow from the mean Born charges, since their principal values run from −5.49 to −3.74 for Rh, from 1.53 to 2.62 for As and from 1.99 to 3.08 for P.", "The remaining notes are on the crystal's structure and ground state.", "At its size, the gap in r²SCAN is typically 20 to 40% too narrow, by our tests, and can be under half the real one."]}, "run_times": {"this_property": ["r²SCAN DFPT Γ-point phonons, permittivity and Born charges with their ground state (12 atoms, 192 k-points, 810-point k-mesh for the density and further k-points of its own for the field's response): 5.2 min on 16 vCPUs (Intel Xeon)."]}}